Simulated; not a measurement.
{"formula": "Ag2InGaTe4", "space_group": "I-42m", "property": "surface energy and band edges", "of": {"face": "(1 1 0)", "terminations": ["Te, with 2 Ag at 0.11 Å beneath it as cut", "InGaTe2, with Te at 2.10 Å beneath it as cut"]}, "method": {"name": "r²SCAN+rVV10 on a slab", "program": "dft"}, "notes": ["The cut breaks 3.5 Ag–Te (2.75 Å), 1.7 Ga–Te (2.64 Å) and 1.7 In–Te (2.82 Å) bonds per nm², for the two new faces together.", "The slab's two sides differ, so its energy and stress are their means, and any pair of numbers is in the order of the terminations.", "The slab is bare and stoichiometric. A learned potential (PET-OMat) chose its cut.", "The values leave out spin–orbit coupling.", "The remaining notes are on the crystal's structure and ground state.", "r²SCAN+rVV10 puts Cu's and Ag's filled d levels too high, so such a compound's gap is typically 0.6 to 1.1 eV too narrow, and can close.", "With spin–orbit coupling a gap in r²SCAN+rVV10 is usually too narrow, so it needn't be nearer the real one than the gap without."], "caution": "Some of these results are doubtful; see the notes after them.", "structure": {"cell": {"a": 6.249, "c": 12.999}, "sites": [["Ag", "4d", 0, 0.5, 0.25], ["In", "2a", 0, 0, 0], ["Ga", "2b", 0, 0, 0.5], ["Te", "8i", 0.2372, 0.2372, 0.3763]], "relaxed_in": "r²SCAN+rVV10", "starting_structure": "a calculated one from the Alexandria database", "slab": {"atoms": 40, "thickness_A": 22.1, "surface_cell": {"a": 7.86, "b": 7.86, "gamma": 111.6}}}, "values": {"mean_surface_energy_J_per_m2": null, "ionisation_energy_eV": null, "electron_affinity_eV": null}, "ground_state": {"method": "r²SCAN+rVV10", "program": "dft", "energy_above_hull_meV_per_atom": 18, "magnetic_order": "none"}, "notes_on_the_results": {"notes": ["As cut, the slab seems to have an electric field inside, from a polar cut or from charge that passes between its sides, and it wasn't relaxed. Another termination of this face needn't have one. Such a field tilts a slab's levels, and makes its energy depend on its thickness. So its figures are unreliable, and none is given as a value.", "The remaining notes are on the crystal's structure and ground state.", "Another structure of this formula, one from the Materials Project in space group I-4, lies 17 meV per atom below the crystal."], "on_the_method": {"known_error": "None applies, since it gives no value."}}, "run_times": {"this_property": ["The learned potential PET-OMat, first guess at the structure, which DFT may not use (8 atoms): 16 s on 4 vCPUs (Intel Xeon).", "The learned potential PET-OMat, screening and relaxations of candidate slabs, 3 runs (at most 128 atoms): from 46 s (1 face) to 3.3 min (13 faces) on 16 vCPUs (AMD EPYC), summing to 4.8 min.", "r²SCAN+rVV10 relaxation in a fixed cell, 6 runs (cell with vacuum): from 31 s (16 atoms, 16 k-points, 6 steps) to 9.7 min (80 atoms, 6 k-points, 17 steps) on 16 vCPUs (Intel Xeon), summing to 19 min.", "r²SCAN+rVV10 single point, 5 runs: from 12 s (16 atoms, 9 k-points, cell with vacuum) to 43 s (8 atoms, 150 k-points) on 4 vCPUs, summing to 1.9 min.", "r²SCAN+rVV10 single point, 13 runs: from 24 s (40 atoms, 3 k-points, cell with vacuum) to 7.1 min (80 atoms, 28 k-points, cell with vacuum) on 16 vCPUs (Intel Xeon), summing to 28 min.", "r²SCAN+rVV10 single point with band energies, 3 runs (cell with vacuum): from 63 s (24 atoms, 25 k-points, bands at 16 k-points) to 7.4 min (80 atoms, 8 k-points, bands at 17 k-points) on 16 vCPUs (Intel Xeon), summing to 12 min.", "r²SCAN+rVV10 single point with band energies (8 atoms, 75 k-points, bands at 1 k-point): 13 s on 4 vCPUs (Intel Xeon).", "HSE06 single point with band energies (8 atoms, 75 k-points, bands at 2 k-points): 29 s on 16 vCPUs (Intel Xeon).", "HSE06 single point (8 atoms, 75 k-points): 99 s on 16 vCPUs (Intel Xeon).", "HSE06 single point with band energies (8 atoms, 75 k-points, bands at 3 k-points): 41 s on 16 vCPUs (Intel Xeon).", "HSE06 single point, 2 runs (cell with vacuum): 68 s (16 atoms, 9 k-points) and 4.1 min (40 atoms, 3 k-points) on 16 vCPUs (Intel Xeon).", "Together these used 19 vCPU-hours.", "These runs were for 4 cuts of its faces together."]}}